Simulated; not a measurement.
{"film": "amorphous In₂O₃", "defect": "one added H", "method": "Plane-wave PAW DFT in VASP 6.6.1, with the potentials In_d, Ga_d_GW, Zn, O and H, at 450 eV, in a periodic amorphous cell of about 72 metal atoms, made self-consistent at the one k-point (¼, ¼, ¼). Each run begins with a rough one in PBEsol, which in a charged cell gives a BRMIX warning, as it starts from neutral atoms. Every run is a single point at a structure that r²SCAN relaxed in our DFT code, in a cell that a learned potential had quenched. A defect's structure is a minimum from a search about one site. It needn't be the lowest there, nor its charge the stable one. The cell has one defect for about 100 O, and a uniform background cancels any charge. Its O are matched to the perfect film's by the least movement, which also names any vacant site, and a distance from the defect is from the nearest of that site and its H. r²SCAN and LAK are meta-GGAs, and HSE06 is a screened hybrid. A shift is a core electron's binding energy, as XPS sees it, less its element's mean in the perfect cell. An initial-state shift has no hole, and is that of the depth of r²SCAN's 1s level, for the metals too. A shift with the hole comes from the cost in total energy of taking an electron from one atom's O 1s, In 3d, Ga 2p or Zn 2p shell and out of the cell, while the valence electrons relax, without spin, and the atoms and the other core electrons are held. That cost less the 1s level's depth is set against its mean over eight O, or two atoms of that metal, drawn at random from the perfect cell, and the difference is added to the initial-state shift. A defect's cell is aligned with the perfect one on the levels of the half of the atoms that lie furthest from the defect. The atoms described are any hydroxyl's O, the nearest metal to any H on metal and, where electrons are trapped, the nearby metal or pair of metals whose spheres gain most s electrons in r²SCAN. Beside an H, those must also match the metals that hold the electrons in our DFT code. If that leaves no O or no metal, the most changed one is added, which is that within 4 Å whose 1s level the defect moves most, up or down. In, Ga and Zn count as bonded to O within 2.65, 2.35 and 2.5 Å, and to H within 2.45, 2.2 and 2.25, and H to O within 1.3.", "film's_making": "The film is modelled by 7 cubic, periodic and stoichiometric cells of 180 atoms, with no surface and no hydrogen of their own. A learned potential cooled each from a melt, at 30 K/ps from 1,900 to 700 K, at no pressure. Most compositions were cooled more slowly, but those like this one then tend to crystallise. 5 more of this film's cells were dropped for beginning to crystallise. r²SCAN relaxed the cells to zero pressure, though a cube keeps a shear stress of about 1 GPa, and aged them: it put a vacancy (neutral, and +2) or a proton at each O, or a hydride beside each metal atom, relaxed, undid that and relaxed again, and kept any form that was over 0.04 eV lower with no O–O or metal–metal bond. A wider search can still find lower ones. A sputtered or ALD film isn't made so, and its structure may differ.", "known_errors": "An initial-state shift can have the wrong sign beside a defect: in our first 450 or so defects, r²SCAN's hole added 0.4 to 1.0 eV at a hydroxyl, and took 0.3 to 1.0 eV from a metal with trapped electrons, 0.2 ± 0.1 from a hydride's metal and 0.1 ± 0.2 from an O beside a vacancy. Beside a charged defect that was alone, with no free carriers, the shifts would be roughly 0.2 eV higher for each positive charge and lower for each negative one, which can be 100% of them, and that isn't added. The few drawn atoms leave the zero of the shifts with a hole unsure by about 0.04 eV, or 8% of a shift of 0.5 eV. In five defects' cells, a cutoff of 600 eV or four k-points moved r²SCAN's shifts by at most 0.01 eV, or 2% of their mean size. Between gases, such shifts were within about 5% of those of PySCF with all electrons, though each metal had only two or three gases. No larger cell was tried, and no second code has repeated a film.", "lab_check": "Against hydroxyls' measured O 1s shifts in eight crystalline hydroxides and oxyhydroxides, r²SCAN's were 14% (0.16 eV) off on average, mostly too small, which passes our bar of 25%. LAK's and HSE06's were 12% off. In amorphous InGaZnO₄, ZnGa₂O₄ and ZnAl₂O₄, seven separations of O 1s from a metal's line, less the same in that metal's own oxide, were 92% (0.23 eV) off in r²SCAN, which misses that bar, though the sources themselves scatter by 0.1 to 0.3 eV. The shifts of metal–metal bonds in GaSe and InSe had the right sign and were 33% too small, but are too few for a test. No shift at a vacancy or a hydride was checked.", "series": "XPS shifts: added H atoms in amorphous In₂O₃", "cell": {"name": "cell 3, site 165", "atoms_with_no_defect": "In72 O108", "side_Å": 13.46, "film's_density_g/cm³": 6.77}, "charge": "−1", "hydrogen_is": "H on metal", "atoms_within_4_Å_of_the_defect_or_described_below,_by_their_numbers_in_this_cell,_xyz_in_Å": "H 180: 0.00 0.00 0.00; In 59: -1.08 -1.60 0.49; In 43: 0.49 1.97 0.13; O 135: 1.90 0.73 1.40; O 165: -0.58 1.75 -1.68; O 98: 1.31 -1.43 -1.71; In 0: 2.40 -0.97 0.08; O 84: 0.93 -2.23 1.14; O 131: -2.68 -0.40 -0.10; In 57: 0.05 0.08 -2.82; O 124: -1.60 -0.29 2.43; O 150: -0.96 2.21 1.70; In 23: -0.07 0.96 3.24; In 8: -2.98 1.15 1.25; O 116: -0.74 -3.38 -0.80; O 103: 2.03 3.12 -0.76; O 89: -1.31 -1.40 -3.32; O 127: 3.75 0.30 -1.09; O 158: 1.80 0.98 -3.39", "about_this_form": ["This form came from a search for H on metal, which usually isn't the lowest at this charge: in r²SCAN a hydroxyl beside a metal–metal bond is often lower."], "atoms": [{"line": "O 1s of atom 131", "is": "the most changed O within 4 Å", "neighbours_(and_how_many_O_each_metal_has)": "In at 2.07 Å (6 O), In at 2.09 Å (5 O), In at 2.11 Å (5 O)", "from_the_defect_Å": 2.71, "in_the_perfect_film": "In at 2.06 Å (5 O), In at 2.10 Å (6 O), In at 2.16 Å (5 O)", "moved_from_there_Å": 0.13, "initial-state_shift_in_r²SCAN_eV": -0.81, "of_which_the_change_from_the_perfect_film_eV": -0.26, "shift_with_the_hole_eV": {"r²SCAN": -0.85, "LAK": -0.88, "HSE06": -0.88}}, {"line": "In 3d of atom 59", "is": "the nearest metal to an H on metal", "neighbours": "O at 2.09, 2.13, 2.21, 2.22 and 2.40 Å; H at 2.00 Å; nearest metal In at 3.35 Å", "from_the_defect_Å": 2.0, "in_the_perfect_film": "O at 2.06, 2.08, 2.09, 2.19 and 2.47 Å; nearest metal In at 3.33 Å", "moved_from_there_Å": 0.16, "initial-state_shift_in_r²SCAN_eV": -0.12, "of_which_the_change_from_the_perfect_film_eV": -0.11, "shift_with_the_hole_eV": {"r²SCAN": -0.28, "LAK": -0.32, "HSE06": -0.3}}], "other_atoms_within_4_Å": {"columns": "the atom (and its neighbours), its distance from the defect in Å, its initial-state shift in r²SCAN, and the change in that from the perfect film, in eV", "rows": ["In 43 (4 O and 1 H, was 5 O) 2.03 0.64 0.25", "O 135 (In3) 2.47 0.64 -0.13", "O 165 (In3) 2.49 -0.32 -0.15", "O 98 (In3) 2.58 0.14 -0.09", "In 0 (5 O) 2.60 0.21 0.06", "O 84 (In4, was In3) 2.67 0.09 0.17", "In 57 (5 O) 2.82 0.10 0.06", "O 124 (In4) 2.93 -0.18 0.03", "O 150 (In4) 2.95 0.60 0.03", "In 23 (5 O) 3.38 0.17 -0.03", "In 8 (6 O) 3.43 0.14 -0.02", "O 116 (In3) 3.55 -0.08 -0.22", "O 103 (In4) 3.80 0.19 0.14", "O 89 (In3) 3.84 -0.07 -0.06", "O 127 (In3) 3.92 -0.05 -0.03", "O 158 (In3) 3.96 -0.47 0.02"]}, "initial-state_shifts_in_r²SCAN_of_the_cell's_108_O": {"mean_change_from_the_perfect_film_of_the_12_within_4_Å_eV": -0.04, "greatest_eV": {"here": 0.73, "at_the_same_sites_in_the_perfect_film": 0.77}, "number_over_+0.8_eV": {"here": 0, "at_the_same_sites_in_the_perfect_film": 0}}, "rough_addition_to_the_shifts_beside_the_defect_if_it_were_alone,_with_no_background_or_free_carriers,_as_a_point_charge_in_the_film's_calculated_static_permittivity_eV": -0.16, "mean_seconds_for_one_hole_on_16_vCPUs,_with_the_last_two_starting_from_r²SCAN's_orbitals": {"the start in PBEsol": 270, "r²SCAN": 503, "LAK": 668, "HSE06": 2724}, "run_times": ["r²SCAN ground state, with core levels and field gradients, in VASP, 2 runs (180 to 181 atoms): 461 to 526 s each on 16 vCPUs (Intel Xeon).", "single points with a core hole in r²SCAN, then LAK, then HSE06, in VASP, 2 runs (181 atoms): 3,847 to 4,485 s each on 16 vCPUs (AMD EPYC).", "LAK ground state, with core levels and field gradients, in VASP (181 atoms): 921 s on 16 vCPUs (AMD EPYC).", "HSE06 ground state, with core levels and field gradients, in VASP (181 atoms): 1,492 s on 16 vCPUs (AMD EPYC)."]}